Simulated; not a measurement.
{"formula": "VCu4ZnAl2", "space_group": "P4/mmm", "property": "relaxed structure and formation energy", "method": {"name": "r²SCAN", "program": "dft", "known_error": "On magnetic metals in our tests, it missed measured formation enthalpies by 0.08 eV per atom and volumes by 2% on average. Its competing phases and elements may have used any of our builds. Put on one zero, their energies agreed within 0.13 meV per atom in nine of ten, but about one magnetic run in fifty ended in another state."}, "notes": ["A learned potential took the relaxation's first steps, and DFT finished it. No distortion of lower symmetry was looked for, except any that an order of spins or orbitals brings, so the crystal may be unstable against one.", "The hull is built from a list of measured and predicted phases of these elements, in the same method. Most of those were relaxed by a learned potential and then loosely by DFT, which in a few left the potential's cell as it was.", "In our tests the cohesive energies of 22 transition metals missed by 0.4 eV per atom on average, and a compound carries its elements' errors in proportion.", "The states at the Fermi level are averaged over about 0.1 eV.", "A label such as Al1 counts that element's sites, in the structure's order.", "The formation energy is relative to bcc V, fcc Cu, hcp Zn and fcc Al.", "Our list of phases has no other structure of this formula, so none was compared.", "r²SCAN can give a metal moments that are too large, or that the real one lacks, and can choose the wrong order."], "caution": "Some of these results are doubtful; see the notes after them.", "values": {"formation_energy_eV_per_atom": -0.152, "energy_above_hull_meV_per_atom": 69, "cohesive_energy_eV_per_atom": 3.76, "band_gap_eV": 0.0, "states_at_fermi_level_per_eV_per_atom": 0.28, "unenhanced_sommerfeld_coefficient_mJ_per_K2_per_mol_of_atoms": 0.67, "density_g_per_cm3": 6.85, "volume_Å3_per_atom": 12.87, "magnetic_order": "antiferromagnetic", "kind_of_order_is_decided_in_this_method": true, "net_moment_μB_per_formula_unit": 0.0, "dimensions_of_bonding": 3, "is_polar": false, "nearest_neighbours_Å": {"Cu–Al": 2.53, "Cu–Zn": 2.53, "V–Cu": 2.6}, "neighbours": {"V": "8 Cu at 2.60 Å and 4 Al at 2.83 Å", "Cu": "2 Zn at 2.53 Å, 4 Al (2 at 2.53 and 2 at 2.60 Å), 2 V at 2.60 Å and 4 Cu at 2.83 Å", "Zn": "8 Cu at 2.53 Å and 4 Al at 2.83 Å", "Al1": "8 Cu at 2.53 Å and 4 Zn at 2.83 Å", "Al2": "8 Cu at 2.60 Å and 4 V at 2.83 Å"}, "shortest_distances_of_other_pairs_Å": {"V–V": 4.0, "Zn–Zn": 4.0, "Al–Al": 4.0}, "lowest_mixture_of_other_formulas": [{"formula": "Cu9Al4", "space_group": "P-43m", "share_of_atoms": 0.585, "formation_energy_eV_per_atom": -0.23, "structure_is_from": "the Materials Project"}, {"formula": "Cu5Zn8", "space_group": "I-43m", "share_of_atoms": 0.203, "formation_energy_eV_per_atom": -0.126, "structure_is_from": "the Materials Project"}, {"formula": "V3Al", "space_group": "Fm-3m", "share_of_atoms": 0.144, "formation_energy_eV_per_atom": -0.278, "structure_is_from": "our own calculations"}, {"formula": "VCuAl2", "space_group": "P4/mmm", "share_of_atoms": 0.068, "formation_energy_eV_per_atom": -0.308, "structure_is_from": "Alexandria"}], "energy_above_that_mixture_meV_per_atom": 69}, "structure": {"cell": {"a": 3.998, "c": 6.438}, "sites": [["V", "1a", 0, 0, 0], ["Cu", "4i", 0, 0.5, 0.258], ["Zn", "1d", 0.5, 0.5, 0.5], ["Al", "1b", 0, 0, 0.5], ["Al", "1c", 0.5, 0.5, 0]], "relaxed_in": "r²SCAN", "before_relaxation": {"source": "a calculated one from the Open Quantum Materials Database", "space_group": "P4/mmm", "cell": {"a": 4.036, "c": 6.36}, "sites": [["V", "1a", 0, 0, 0], ["Cu", "4i", 0, 0.5, 0.2524], ["Zn", "1d", 0.5, 0.5, 0.5], ["Al", "1b", 0, 0, 0.5], ["Al", "1c", 0.5, 0.5, 0]]}}, "notes_on_the_results": {"notes": ["In its magnetic order, a distortion strains the crystal by up to 0.4%, which is averaged out in the structure that is given.", "Its electrons could fill whole bands, but these overlap the next by at least 1.32 eV."]}, "run_times": {"relaxation_and_ground_state": ["The learned potential PET-OMat, first guess at the structure, which DFT may not use (8 atoms): 9 s on 4 vCPUs (AMD EPYC).", "r²SCAN single point, 12 runs: from 5 s (8 atoms, 300 k-points, light settings) to 27 s (8 atoms, 810 k-points, spin-polarised) on 4 vCPUs, summing to 2.9 min.", "r²SCAN single point, 4 runs (16 atoms, spin-polarised): from 10 s (192 k-points, light settings) to 19 s (432 k-points) on 16 vCPUs (AMD EPYC), summing to 51 s.", "r²SCAN relaxation, 7 runs (spin-polarised): from 7 s (8 atoms, 384 k-points, 5 steps) to 53 s (16 atoms, 432 k-points, 5 steps) on 16 vCPUs, summing to 2.2 min.", "r²SCAN single point with band energies (16 atoms, 432 k-points, bands at 210 k-points, spin-polarised): 30 s on 16 vCPUs (AMD EPYC).", "Together these used 69 vCPU-minutes."]}}